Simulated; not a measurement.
{"formula": "La4CoAg3", "space_group": "P4/mmm", "property": "electric field gradients and quadrupole couplings", "method": {"name": "r²SCAN", "program": "dft", "known_error": "In our tests on 74 crystals, none a known magnet or with a U, 83 quadrupole couplings lay typically 10% from the measured ones, but small ones can be far off, and in four salts with nearly degenerate d orbitals Fe's Mössbauer splittings were mostly 1.6 to 3 times too large."}, "notes": ["The gradients are for atoms at rest. Vzz is the tensor's principal value of largest size. A coupling is the size of eQVzz/h, for the isotope's tabulated quadrupole moment Q (Stone, IAEA, INDC(NDS)-0833, 2021). A site's number counts its element's sites in the structure's order.", "The gradients are those of the magnetic state, whose order, uneven filling of the orbitals or slight distortion can give a site a gradient or an asymmetry that the structure's symmetry forbids. Where it makes a site's atoms differ, the largest is given. An NQR line leaves out the hyperfine field of that order, which would split it.", "The remaining notes are on the crystal's structure and ground state.", "r²SCAN puts the magnetic metals Cr, Fe and Co too low in energy beside many of their compounds, so one that has been made can seem unstable, most of all where that element is among its competing phases.", "r²SCAN can give a metal moments that are too large, or that the real one lacks, and can choose the wrong order."], "caution": "Some of these results are doubtful; see the notes after them.", "structure": {"cell": {"a": 3.703, "c": 15.441}, "sites": [["La", "2g", 0, 0, 0.1108], ["La", "2g", 0, 0, 0.3717], ["Co", "1c", 0.5, 0.5, 0], ["Ag", "1d", 0.5, 0.5, 0.5], ["Ag", "2h", 0.5, 0.5, 0.2432]], "relaxed_in": "r²SCAN", "starting_structure": "a calculated one from the Alexandria database"}, "values": {"sites": {"La1": {"Vzz_1e21_V_per_m2": 1.46, "asymmetry": 0.0, "isotope": "139La", "quadrupole_coupling_size_MHz": 7.29, "highest_NQR_line_MHz": 1.56}, "La2": {"Vzz_1e21_V_per_m2": -4.8, "asymmetry": 0.0, "isotope": "139La", "quadrupole_coupling_size_MHz": 23.9, "highest_NQR_line_MHz": 5.12}, "Co": {"Vzz_1e21_V_per_m2": -0.25, "asymmetry": 0.0, "Vzz_axis": "along c", "isotope": "59Co", "quadrupole_coupling_size_MHz": 2.55, "highest_NQR_line_MHz": 0.546}, "Ag1": {"Vzz_1e21_V_per_m2": 0.24, "asymmetry": 0.0}, "Ag2": {"Vzz_1e21_V_per_m2": -1.57, "asymmetry": 0.0}}}, "ground_state": {"method": "r²SCAN", "program": "dft", "energy_above_hull_meV_per_atom": 38, "magnetic_order": "antiferromagnetic"}, "notes_on_the_results": {"notes": ["At Co, a coarser mesh of k-points changes the gradient by 25%.", "By Löwdin's projections, Co's d orbitals hold 7.75 electrons, and dxy + dx²−y² − (dxz + dyz)/2 − dz² is −0.06, with z along the axis of Vzz. These counts move charge from anions to cations, so they compare only between sites with like neighbours, and to about 0.03 electron. A positive imbalance makes Vzz more positive, but uneven p orbitals, which aren't counted, often outweigh it.", "At La1, La2, Ag1 and Ag2, a coarser mesh of k-points may change the gradient by up to a quarter, or by 0.04 × 10²¹ V/m² where it is small."]}, "run_times": {"this_property": ["r²SCAN single point with electric field gradients, 2 runs (16 atoms, spin-polarised): 87 s (200 k-points) and 3.1 min (576 k-points) on 16 vCPUs (AMD EPYC).", "r²SCAN single point (16 atoms, 200 k-points, spin-polarised): 2.1 min on 16 vCPUs (AMD EPYC).", "Together these used 1.8 vCPU-hours."]}}